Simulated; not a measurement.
{"material": "amorphous SiO₂/largely crystalline HfO₂ with an oxide layer of 75% Pm and 25% Lu", "family": "dipole layers between amorphous silica and largely crystalline hafnia", "design": {"dopant": "Pm", "codopant": "Lu", "share": 25}, "added_cations_1e14_per_cm2": {"Lu": 1.81, "Pm": 5.44}, "method": "Learned potentials made this structure. NEP89 quenched the two films, and PET-MAD relaxed them, and then, with every mass set to 25 u, melted the middle of the stack at 5000 K, held it at 3200 K for 4.5 ps, cooled it to 1400 K in 9 ps and then to 100 K, and relaxed it. r²SCAN in our DFT code at 500 eV (PAW, Γ point, dipole correction) then relaxed it for up to 12 steps, towards 0.12 eV/Å. Atoms tagged 0 stayed where the potentials put them, and those tagged 2 moved as one body. The undoped stacks' and crystalline oxides' values were calculated beforehand in our DFT code, with the same PAW files. A threshold shift is the vacuum step of a blank, which is the same stack with a layer of HfO₂, less this stack's. The learned potential is poor for open 4f shells, so it melted La in place of Pm, and only the DFT relaxation tells the two apart. There Pm is trivalent, with its 4f electrons held in the core, so their levels are left out of the gap.", "check_against_measurements": "This method missed its check: for six elements, differences between mean shifts were 0.32 V off, where 0.25 was allowed and predicting no change gives 0.44. That supports a large change's direction, and not its size. The other quantities are unchecked. No measured shift was compared for Lu. No measured shift was compared for Pm.", "limits": "There is no silicon channel, gate metal or fixed charge, and the layer was put at the interface by hand. The potentials have no explicit long-range electrostatics. PET-MAD's energies favour large dipoles more than r²SCAN's do, so it probably exaggerates differences between layers. The slab's free faces can set its gap. The melt's height is fixed by an assumed volume for each oxide, which the added thickness mostly repeats.", "note": "This is one small glass. Its step scatters from glass to glass by 0.6 to 1.2 V, depending on the layer, so only the mean of many is a prediction. A state's shares are as our DFT code divides it among the atoms, and another division would give other shares.", "caution": "Some of these results are doubtful; see the notes after them.", "zero_of_the_shifts": "The blank only adds HfO₂ to HfO₂, which should shift nothing, yet its vacuum step lies 0.26 ± 0.05 V from that of the stack with no layer, for an unknown cause. So the zero of these shifts is unsure by about that much, and those from the blank were mostly more negative than the measured ones.", "threshold_shift_of_all_cells_V": {"mean": -0.465, "standard_error": 0.071, "cells": 128, "mean_from_the_stack_with_no_layer": -0.201}, "r2SCAN": {"vacuum_step_hafnia_less_silica_eV": -1.087, "slab_gap_eV": 4.249, "highest_filled_state_shares": {"O": 0.96, "Si": 0.02, "Hf": 0.01, "Pm": 0.01, "Lu": 0.0}, "lowest_empty_state_shares": {"O": 0.4, "Si": 0.0, "Hf": 0.6, "Pm": 0.0, "Lu": 0.0}, "threshold_shift_V": -0.208, "largest_force_left_eV_per_angstrom": 0.137, "dopants": {"Lu": {"effective_coordination_number": 5.58, "oxygen_bond_angstrom": 2.23, "share_of_its_oxygens_on_Si": 0.2, "share_of_its_oxygens_on_Hf": 0.8}, "Pm": {"effective_coordination_number": 6.09, "oxygen_bond_angstrom": 2.423, "share_of_its_oxygens_on_Si": 0.55, "share_of_its_oxygens_on_Hf": 0.52}}, "Si_O_Si_bridges": 41, "oxygens_on_one_Si": 14, "O_O_bonds": 0}, "structure_from_the_learned_potentials": {"cell_angstrom": [10.5, 10.5, 29.0], "elements": "O O Si O O O O Si O O O Si O O O Si O Si Si O O O O O O O Si O Si Si O O O Si O O Si O Si O Si O O O O Si O O Si O Si O O O O Si O O Si O O Si Si O O Si Si O Si Si O O O O Hf O O O O O O O O O Hf Hf O Hf Hf O O Hf O Hf O O O Hf O Hf Hf O O O O O O Hf Hf O O O Hf Hf O O Hf O Hf O O Hf O O O Hf O O O O Hf Hf O Hf O O O Hf O O O O Hf Hf Pm Lu O O O Pm O Pm O Pm O O O O O Pm Lu Pm O O", "tags": "10001001100001100100101100100110101011111001100111110011100001001111001122121112221222121112211211212121222122111212121122221221111222112111212111111111111111111111", "positions_angstrom": [[6.503, 9.04, 9.821], [10.329, 9.98, 5.388], [3.38, 1.358, 6.091], [6.757, 5.049, 8.285], [0.682, 9.443, 9.928], [6.169, 8.656, 5.588], [4.841, 9.188, 7.77], [3.822, 9.425, 12.05], [8.012, 5.925, 12.308], [3.032, 5.545, 5.163], [8.821, 7.913, 5.464], [7.364, 7.682, 6.131], [7.902, 3.769, 6.316], [8.542, 7.268, 10.088], [3.041, 2.33, 10.344], [0.332, 0.782, 6.206], [10.494, 8.426, 7.496], [4.112, 2.083, 9.118], [10.331, 9.633, 8.585], [9.469, 2.91, 8.312], [1.868, 7.274, 10.783], [4.723, 3.605, 8.912], [6.038, 4.88, 10.901], [5.084, 0.82, 9.487], [10.488, 4.592, 6.608], [1.016, 7.548, 5.197], [8.759, 3.004, 9.779], [3.54, 8.05, 5.825], [9.413, 3.357, 6.751], [1.883, 2.531, 14.339], [4.538, 0.163, 12.766], [0.295, 0.471, 7.81], [9.44, 2.046, 10.86], [10.304, 8.426, 5.866], [3.2, 1.779, 14.874], [1.853, 0.997, 5.771], [1.165, 8.682, 11.274], [10.444, 5.921, 11.459], [5.224, 4.675, 16.772], [8.774, 4.6, 10.137], [2.858, 3.21, 11.699], [9.912, 2.078, 5.884], [6.963, 6.157, 5.828], [7.141, 2.79, 9.606], [1.032, 5.021, 9.182], [3.625, 4.202, 5.929], [1.872, 6.428, 7.328], [2.189, 9.762, 11.957], [7.821, 8.406, 9.181], [4.111, 9.107, 10.465], [6.181, 4.101, 9.476], [4.08, 3.528, 12.669], [3.558, 1.579, 7.698], [3.666, 2.724, 5.239], [4.107, 1.498, 17.962], [5.105, 9.689, 9.325], [3.9, 8.184, 13.127], [4.324, 0.111, 5.624], [2.386, 6.914, 5.845], [5.187, 4.408, 6.296], [7.48, 7.823, 7.731], [8.912, 5.958, 10.971], [4.714, 9.126, 6.169], [2.556, 3.998, 7.152], [0.015, 8.719, 12.421], [1.306, 5.74, 10.618], [6.749, 4.862, 12.404], [1.734, 2.434, 12.642], [6.7, 4.818, 6.674], [1.29, 4.928, 7.564], [1.23, 1.642, 18.192], [8.797, 9.693, 9.052], [6.407, 5.708, 23.773], [1.156, 8.462, 22.012], [2.844, 2.951, 18.547], [1.148, 5.735, 21.821], [9.494, 4.243, 16.418], [2.95, 1.859, 20.194], [1.678, 4.103, 14.718], [4.66, 8.464, 22.0], [4.659, 0.489, 21.816], [6.407, 0.458, 23.768], [6.49, 4.799, 20.162], [2.904, 5.71, 23.767], [9.909, 9.582, 22.31], [8.155, 1.745, 23.405], [4.262, 4.319, 15.552], [8.155, 6.994, 23.402], [1.483, 0.366, 19.753], [6.193, 9.785, 20.232], [3.03, 6.838, 18.96], [4.656, 1.747, 23.399], [4.655, 3.213, 22.01], [4.772, 0.74, 19.695], [8.1, 5.813, 18.097], [9.906, 8.147, 23.837], [9.933, 7.01, 20.039], [7.815, 0.117, 19.376], [6.404, 8.15, 23.824], [4.572, 5.692, 19.727], [4.656, 6.999, 23.394], [8.023, 8.436, 18.88], [6.404, 2.899, 23.834], [9.235, 10.278, 14.476], [1.152, 3.21, 22.009], [9.904, 5.705, 23.773], [8.162, 8.459, 22.012], [10.027, 8.385, 18.558], [9.902, 4.329, 22.302], [9.903, 2.897, 23.83], [5.889, 7.202, 19.49], [2.81, 4.521, 20.174], [7.832, 6.496, 19.88], [2.903, 4.33, 22.302], [1.305, 9.418, 18.252], [2.91, 8.149, 23.824], [2.472, 7.902, 17.309], [9.91, 0.457, 23.782], [0.715, 5.212, 16.16], [10.047, 6.511, 15.064], [2.904, 2.898, 23.83], [2.909, 9.582, 22.299], [8.162, 0.483, 21.824], [4.658, 5.734, 21.817], [9.979, 4.35, 20.068], [1.155, 1.746, 23.402], [2.911, 0.458, 23.766], [9.689, 9.056, 16.654], [4.275, 8.737, 17.072], [6.672, 1.741, 19.507], [7.828, 10.196, 16.027], [6.406, 4.331, 22.304], [8.153, 3.206, 22.01], [1.153, 6.996, 23.401], [9.933, 10.029, 19.977], [6.614, 3.852, 16.502], [8.154, 5.734, 21.821], [0.974, 5.592, 19.584], [4.505, 4.288, 18.2], [3.121, 9.825, 20.146], [1.152, 0.487, 21.821], [0.624, 6.796, 17.788], [6.413, 9.582, 22.299], [6.104, 8.154, 17.684], [7.87, 5.848, 15.554], [0.415, 0.455, 16.568], [7.192, 8.249, 15.97], [0.58, 1.657, 14.752], [1.758, 9.39, 15.639], [5.57, 2.628, 14.296], [5.595, 6.256, 16.827], [3.597, 5.837, 13.83], [6.322, 0.57, 15.092], [10.214, 0.837, 12.575], [8.819, 0.922, 17.53], [2.353, 6.631, 15.765], [1.472, 4.389, 17.915], [6.56, 10.149, 17.728], [7.229, 3.41, 12.886], [4.093, 10.062, 14.995], [0.054, 8.484, 14.635], [8.301, 3.456, 18.318], [5.899, 5.498, 13.638], [2.318, 4.762, 11.427]]}, "structure_after_r2SCAN": {"cell_angstrom": [10.5, 10.5, 29.0], "elements": "O O Si O O O O Si O O O Si O O O Si O Si Si O O O O O O O Si O Si Si O O O Si O O Si O Si O Si O O O O Si O O Si O Si O O O O Si O O Si O O Si Si O O Si Si O Si Si O O O O Hf O O O O O O O O O Hf Hf O Hf Hf O O Hf O Hf O O O Hf O Hf Hf O O O O O O Hf Hf O O O Hf Hf O O Hf O Hf O O Hf O O O Hf O O O O Hf Hf O Hf O O O Hf O O O O Hf Hf Pm Lu O O O Pm O Pm O Pm O O O O O Pm Lu Pm O O", "tags": "10001001100001100100101100100110101011111001100111110011100001001111001122121112221222121112211211212121222122111212121122221221111222112111212111111111111111111111", "positions_angstrom": [[6.488, 9.007, 9.828], [10.329, 9.98, 5.388], [3.38, 1.358, 6.091], [6.757, 5.049, 8.285], [0.807, 9.425, 9.823], [6.169, 8.656, 5.588], [4.841, 9.188, 7.77], [3.749, 9.4, 12.07], [7.96, 5.949, 12.272], [3.032, 5.545, 5.163], [8.821, 7.913, 5.464], [7.364, 7.682, 6.131], [7.902, 3.769, 6.316], [8.532, 7.195, 10.04], [2.907, 2.27, 10.119], [0.332, 0.782, 6.206], [10.494, 8.426, 7.496], [4.139, 2.072, 9.08], [10.331, 9.633, 8.585], [9.469, 2.91, 8.312], [1.894, 7.171, 10.692], [4.723, 3.605, 8.912], [6.001, 4.948, 10.808], [5.115, 0.821, 9.48], [10.488, 4.592, 6.608], [1.016, 7.548, 5.197], [8.751, 2.946, 9.783], [3.54, 8.05, 5.825], [9.413, 3.357, 6.751], [1.789, 2.339, 14.047], [4.375, 0.193, 12.771], [0.295, 0.471, 7.81], [9.392, 1.933, 10.828], [10.304, 8.426, 5.866], [3.062, 1.684, 14.759], [1.853, 0.997, 5.771], [1.188, 8.584, 11.143], [10.429, 5.874, 11.457], [5.043, 4.209, 16.271], [8.769, 4.533, 10.178], [2.797, 3.082, 11.5], [9.912, 2.078, 5.884], [6.963, 6.157, 5.828], [7.122, 2.772, 9.61], [0.972, 4.975, 9.155], [3.625, 4.202, 5.929], [1.872, 6.428, 7.328], [2.1, 9.68, 11.935], [7.813, 8.373, 9.195], [4.073, 9.145, 10.464], [6.183, 4.09, 9.451], [4.121, 3.379, 12.307], [3.558, 1.579, 7.698], [3.666, 2.724, 5.239], [3.842, 0.773, 17.252], [5.096, 9.684, 9.334], [3.816, 8.112, 13.05], [4.324, 0.111, 5.624], [2.386, 6.914, 5.845], [5.187, 4.408, 6.296], [7.48, 7.823, 7.731], [8.892, 5.915, 10.967], [4.714, 9.126, 6.169], [2.556, 3.998, 7.152], [-0.071, 8.55, 12.147], [1.259, 5.665, 10.583], [6.591, 5.014, 12.328], [1.738, 2.186, 12.375], [6.7, 4.818, 6.674], [1.29, 4.928, 7.564], [0.998, 1.144, 17.655], [8.82, 9.65, 9.122], [6.258, 5.099, 23.118], [1.008, 7.853, 21.358], [2.635, 2.386, 17.887], [1.0, 5.126, 21.167], [9.283, 3.756, 15.918], [2.856, 1.303, 19.531], [1.568, 3.922, 14.263], [4.512, 7.855, 21.346], [4.51, -0.12, 21.161], [6.258, -0.151, 23.114], [6.403, 4.2, 19.436], [2.756, 5.101, 23.112], [9.761, 8.973, 21.656], [8.006, 1.136, 22.751], [4.212, 4.112, 14.934], [8.007, 6.385, 22.748], [1.355, -0.177, 19.148], [6.028, 9.228, 19.589], [2.866, 6.269, 18.369], [4.508, 1.138, 22.745], [4.507, 2.604, 21.356], [4.647, 0.177, 19.034], [7.961, 5.412, 17.487], [9.758, 7.538, 23.183], [9.791, 6.469, 19.484], [7.689, -0.346, 18.85], [6.256, 7.541, 23.17], [4.461, 5.137, 19.013], [4.508, 6.39, 22.74], [7.864, 7.983, 18.36], [6.256, 2.29, 23.18], [9.206, 10.023, 14.167], [1.004, 2.601, 21.355], [9.755, 5.096, 23.118], [8.014, 7.85, 21.358], [9.85, 7.858, 18.018], [9.753, 3.72, 21.648], [9.754, 2.288, 23.176], [5.782, 6.686, 19.128], [2.667, 3.941, 19.528], [7.705, 5.978, 19.312], [2.754, 3.721, 21.648], [1.135, 8.843, 17.764], [2.761, 7.54, 23.169], [2.312, 7.469, 16.807], [9.761, -0.152, 23.127], [0.408, 4.816, 15.658], [9.742, 6.11, 14.623], [2.755, 2.29, 23.175], [2.761, 8.973, 21.644], [8.013, -0.126, 21.17], [4.509, 5.125, 21.163], [9.791, 3.784, 19.406], [1.006, 1.137, 22.747], [2.762, -0.151, 23.112], [9.532, 8.574, 16.151], [4.11, 8.265, 16.639], [6.482, 1.249, 18.962], [7.625, 9.723, 15.544], [6.258, 3.722, 21.65], [8.004, 2.597, 21.356], [1.005, 6.387, 22.747], [9.782, 9.506, 19.4], [6.441, 3.427, 15.994], [8.005, 5.124, 21.166], [0.83, 5.026, 18.98], [4.31, 3.578, 17.585], [2.986, 9.253, 19.515], [1.003, -0.122, 21.166], [0.474, 6.28, 17.247], [6.264, 8.973, 21.645], [5.945, 7.715, 17.325], [7.664, 5.436, 15.111], [0.118, 0.092, 16.011], [6.978, 7.753, 15.59], [0.464, 1.478, 14.392], [1.658, 9.195, 15.258], [5.412, 2.252, 13.821], [5.271, 5.73, 16.773], [3.476, 5.724, 13.455], [6.225, 0.291, 14.729], [10.27, 0.558, 12.363], [8.585, 0.472, 17.069], [1.955, 6.493, 15.08], [1.326, 3.874, 17.298], [6.314, 9.719, 17.217], [7.037, 3.634, 13.026], [3.929, 10.033, 15.107], [0.058, 8.008, 14.288], [8.005, 3.01, 17.755], [5.707, 5.828, 13.387], [2.251, 4.662, 11.378]]}, "notes_on_the_results": {"known_limit": "Where our DFT code holds a lanthanide's 4f shell in the core, it uses pslibrary's PAW files with an added f projector. That projector was set by agreement with VASP, so a repeat in VASP isn't wholly independent. "}, "run_times": ["melt and quench of 2 cells with the learned potential PET-MAD, 64 runs (164 atoms): 3,929 to 6,379 s each on 4 vCPUs (AMD EPYC).", "r²SCAN relaxation in our DFT code, 128 runs (164 atoms): 197 to 1,053 s each on 16 vCPUs (AMD EPYC, Intel Xeon).", "HSE06 single point in our DFT code, 4 runs (164 atoms): 778 to 956 s each on 16 vCPUs (AMD EPYC, Intel Xeon)."]}